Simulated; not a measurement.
{"formula": "HfPt2Zn3", "space_group": "P6/mmm", "property": "Bader charges", "method": {"name": "r²SCAN, with Bader's analysis of the density", "program": "our DFT code", "known_error": "In our tests on over 100 crystals, our DFT code's and VASP's mean charges of an element differed by 0.01 e in the median, and by about 0.3 e at most, in perchlorates, where our DFT code's match a calculation with all the electrons."}, "notes": ["A Bader charge is not an oxidation state: in a salt it's usually smaller, and in an alloy it also counts how the atoms share the space.", "Our own script averages the atoms' charges, and gives any maximum of the density on a bond between two like atoms of a non-metal or metalloid to those atoms.", "Electrons between the atoms, as in an electride, count as an atom's unless the density has a maximum there.", "The values leave out spin–orbit coupling."], "values": {"mean_charges_e": {"Hf": 1.73, "Pt": -1.23, "Zn": 0.24}, "mean_basin_volumes_Å3": {"Hf": 16.0, "Pt": 20.3, "Zn": 12.8}}, "structure": {"cell": {"a": 5.037, "c": 4.328}, "sites": [["Hf", "1a", 0, 0, 0], ["Pt", "2c", "1/3", "2/3", 0], ["Zn", "3g", 0.5, 0, 0.5]], "relaxed_in": "r²SCAN", "starting_structure": "a calculated one from the Alexandria database"}, "ground_state": {"method": "r²SCAN", "program": "our DFT code", "energy_above_hull_meV_per_atom": 69, "magnetic_order": "none"}, "run_times": {"this_property": ["Our DFT code, r²SCAN single point with Bader charges (6 atoms, 1,200 k-points): 14 s on 4 vCPUs (AMD EPYC)."]}}